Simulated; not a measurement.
{"formula": "InP", "space_group": "P4_2/mnm", "property": "infrared spectrum", "method": {"name": "r²SCAN+rVV10, from the harmonic vibrations at Γ and the Born charges, with the response to a field in r²SCAN", "program": "dft", "known_error": "In our tests of r²SCAN on 200 measured infrared and Raman lines of 41 crystals, half of the frequencies were within 1.6% and nine in ten within 7%, soft ones worst, but no intensity was compared with a measurement."}, "notes": ["Only a few kinds of bond are examined in naming a mode's motion, so it may also stretch others.", "The lines are at their harmonic, transverse frequencies. Stability away from Γ wasn't calculated. Intensities are areas, averaged over directions and for a mole of the formula as it's written. A relative one has the largest as 100, and is null where symmetry forbids the line. Brackets give the direction of the field that is absorbed. Only the main shares of the kinetic energy are given.", "The remaining notes are on the crystal's structure and ground state.", "The gap in r²SCAN+rVV10 is typically 20 to 30% too narrow, by our tests."], "caution": "Some of these results are doubtful; see the notes after them.", "structure": {"cell": {"a": 7.168, "c": 4.18}, "sites": [["In", "4f", 0.1779, 0.1779, 0], ["P", "4g", 0.182, 0.818, 0]], "relaxed_in": "r²SCAN+rVV10", "starting_structure": "a calculated one from the Alexandria database"}, "values": {"infrared_active_lines": 4, "strongest_line_cm-1": 267, "its_intensity_km_per_mol": 267, "total_intensity_km_per_mol": 736, "highest_polar_longitudinal_frequency_cm-1": 359, "lines": [{"frequency_cm-1": 11, "symmetry": "B1g", "relative_intensity": null, "raman_active": true, "kinetic_energy": "In 79%, P 21%"}, {"frequency_cm-1": 48, "symmetry": "Eg", "relative_intensity": null, "raman_active": true, "kinetic_energy": "In 82%, P 18%"}, {"frequency_cm-1": 70, "symmetry": "B1u", "relative_intensity": null, "raman_active": false, "kinetic_energy": "In 87%"}, {"frequency_cm-1": 77, "symmetry": "A2g", "relative_intensity": null, "raman_active": false, "kinetic_energy": "In 93%"}, {"frequency_cm-1": 102, "symmetry": "A1g", "relative_intensity": null, "raman_active": true, "kinetic_energy": "In 87%"}, {"frequency_cm-1": 142, "symmetry": "Eu (⊥ c)", "relative_intensity": 0, "raman_active": false, "kinetic_energy": "In 92%"}, {"frequency_cm-1": 180, "symmetry": "B2g", "relative_intensity": null, "raman_active": true, "kinetic_energy": "In 100%"}, {"frequency_cm-1": 233, "symmetry": "B1g", "relative_intensity": null, "raman_active": true, "kinetic_energy": "P 79%, In 21%", "motion": "stretches In–P"}, {"frequency_cm-1": 267, "symmetry": "Eu (⊥ c)", "relative_intensity": 100, "raman_active": false, "kinetic_energy": "P 79%, In 21%", "motion": "stretches In–P"}, {"frequency_cm-1": 294, "symmetry": "A2g", "relative_intensity": null, "raman_active": false, "kinetic_energy": "P 93%", "motion": "stretches In–P"}, {"frequency_cm-1": 317, "symmetry": "Eg", "relative_intensity": null, "raman_active": true, "kinetic_energy": "P 82%, In 18%", "motion": "stretches In–P"}, {"frequency_cm-1": 322, "symmetry": "Eu (⊥ c)", "relative_intensity": 92, "raman_active": false, "kinetic_energy": "P 92%", "motion": "stretches In–P"}, {"frequency_cm-1": 324, "symmetry": "A2u (∥ c)", "relative_intensity": 83, "raman_active": false, "kinetic_energy": "P 79%, In 21%", "motion": "stretches In–P"}, {"frequency_cm-1": 331, "symmetry": "B1u", "relative_intensity": null, "raman_active": false, "kinetic_energy": "P 87%", "motion": "stretches In–P"}, {"frequency_cm-1": 349, "symmetry": "A1g", "relative_intensity": null, "raman_active": true, "kinetic_energy": "P 87%", "motion": "stretches In–P"}, {"frequency_cm-1": 352, "symmetry": "B2g", "relative_intensity": null, "raman_active": true, "kinetic_energy": "P 100%", "motion": "stretches In–P"}]}, "measured": ["Measured on InP (F-43m): zone-centre LO phonon 10.35 THz.", "Measured on InP (ZnS structure, F-43m): zone-centre LO phonon 351 cm⁻¹ (infrared reflectivity oscillator fit).", "Measured on InP (zincblende, F-43m): zone-centre LO phonon 345 cm⁻¹."], "ground_state": {"method": "r²SCAN+rVV10", "program": "dft", "energy_above_hull_meV_per_atom": 79, "magnetic_order": "none"}, "notes_on_the_results": {"notes": ["By symmetry, the optical modes are 2A1g + 2B1g + 2B2g + 2Eg, seen in Raman spectra alone; A2u + 3Eu, seen in infrared spectra alone; and 2A2g + 2B1u, seen in neither.", "The second strongest line, at 322 cm⁻¹, is 92% as strong as the strongest, so a small error could make them change places.", "The Born charges, as means over directions and each element's atoms, are 2.45 for In and −2.45 for P. A line's dipole needn't follow from the mean Born charges, since their principal values run from 1.98 to 3.02 for In.", "The lowest vibration at Γ, at 11 cm⁻¹, is too near zero to tell whether the crystal would distort.", "The remaining notes are on the crystal's structure and ground state.", "The crystal lies 79 meV per atom above another structure of this formula, a measured one (COD 9008852) in space group F-43m."]}, "run_times": {"this_property": ["r²SCAN+rVV10 finite-difference Γ-point phonons with their ground state (8 atoms, 108 k-points): 24 s on 16 vCPUs (Intel Xeon).", "r²SCAN DFPT permittivity and Born charges with their ground state (8 atoms, 108 k-points, 432-point k-mesh for the density and further k-points of its own for the field's response): 34 s on 16 vCPUs (Intel Xeon).", "Together these used 15 vCPU-minutes."]}}